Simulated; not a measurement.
{"formula": "CaAuScS3", "space_group": "Cmcm", "property": "band gap under pressure", "method": {"name": "r²SCAN, from cells of slightly less and more volume with the shape and atoms relaxed, at 0 K", "program": "dft", "known_error": "In our tests of r²SCAN on nine mostly stiff crystals without moments, the gap's dE/d ln V was on average 1.0 eV from the measured one and its dE/dP 7 meV per GPa, though a soft crystal's error per GPa can be many times that."}, "notes": ["The slopes leave out spin–orbit coupling, which can change them.", "The remaining notes are on the crystal's structure and ground state.", "The gap in r²SCAN is typically 20 to 30% too narrow, by our tests."], "caution": "Some of these results are doubtful; see the notes after them.", "structure": {"cell": {"a": 3.91, "b": 13.639, "c": 10.021}, "sites": [["Ca", "4c", 0, 0.3088, 0.25], ["Au", "4c", 0, 0.6364, 0.25], ["Sc", "4a", 0, 0, 0], ["S", "4c", 0, 0.9511, 0.25], ["S", "8f", 0, 0.3709, 0.521]], "relaxed_in": "r²SCAN", "starting_structure": "a calculated one from the Open Quantum Materials Database"}, "values": {"gap_slope_with_pressure_meV_per_GPa": -19.2, "gap_slope_with_log_volume_eV": 0.89, "least_direct_gap_slope_with_log_volume_eV": 0.85, "hydrostatic_bulk_modulus_GPa": 46.5}, "ground_state": {"method": "r²SCAN", "program": "dft", "energy_above_hull_meV_per_atom": 127, "band_gap_eV": 1.76, "band_gap_with_spin_orbit_eV": 1.72, "magnetic_order": "none"}, "notes_on_the_results": {"notes": ["With 2% less and more volume (steps of 0.02 in ln V), and the shape and atoms relaxed, the pressure changes by +0.97 and −0.89 GPa, which is a bulk modulus of 46.5 GPa. Each 1% of volume changes a by 0.35%, b by 0.54% and c by 0.11%.", "The r²SCAN gap changes by −19 meV when squeezed and by +16 meV when stretched, so dE/d ln V is 0.89 eV and dE/dP is −19.2 meV per GPa.", "The least direct gap changes by −19 meV when squeezed and by +15 meV when stretched, so its dE/d ln V is 0.85 eV and its dE/dP is −18.3 meV per GPa.", "In this method a strain lowers the structure's energy, so it is mechanically unstable, and these results are for it with its symmetry kept.", "A slope of under 1 eV in the volume is within the method's error, so even its sign is unsure.", "The remaining notes are on the crystal's structure and ground state.", "The crystal's relaxation moved far from the starting structure."]}, "run_times": {"this_property": ["r²SCAN relaxation in a fixed cell, 6 runs (12 atoms, 160 k-points): from 7 s (4 steps) to 32 s (5 steps) on 16 vCPUs, summing to 1.9 min.", "r²SCAN single point with band energies, 3 runs (12 atoms, 48 k-points): from 23 s (bands at 28 k-points) to 24 s (bands at 31 k-points) on 4 vCPUs (Intel Xeon), summing to 70 s.", "Together these used 35 vCPU-minutes."]}}